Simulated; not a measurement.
{"formula": "CsTiP2O7", "space_group": "P2_1/c", "property": "refractive index and optical absorption", "method": {"name": "r²SCAN+U by independent particles, moved to HSE06's gap, without excitons, local fields, phonons or spin–orbit coupling", "program": "dft", "known_error": "We have no test on magnets, and in our tests on 54 other crystals with direct gaps over 1.2 eV, it missed the refractive index measured below the gap by 3% on average."}, "notes": ["In a magnet one shift for all transitions is crude, and those within an ion's own shell, which colour many such crystals, are missing.", "The onsets share the error of HSE06's gap. In our tests on seven magnetic oxides of Ti or V, HSE06's gap was 0.9 to 2.2 eV wider than the measured one.", "Coordinates of k are in the reciprocal axes of the conventional cell.", "The remaining notes are on the crystal's structure and ground state.", "r²SCAN+U can choose the wrong magnetic order, or give one to a crystal that really has none.", "A U can give moments to a compound with one d electron that really has none, as it does the metal SrVO₃, and VO₂, whose ions really pair."], "caution": "The crystal's structure or ground state is in some doubt; see the notes after the results.", "values": {"refractive_index_at_long_wavelengths": 1.66, "electronic_permittivity": 2.76, "refractive_index_at_589_nm": 1.68, "refractive_index_at_589_nm_by_polarisation": {"at 13° from a": 1.66, "along b": 1.67, "at 28° from c": 1.71}, "birefringence_at_long_wavelengths": 0.048, "birefringence_at_589_nm": 0.054, "abbe_number": 49, "onset_of_direct_absorption_at_1_per_μm_eV": 3.32, "onset_above_band_gap_eV": 0.22, "onset_of_direct_absorption_at_10_per_μm_eV": 6.01, "direct_absorption_at_589_nm_per_μm": 0, "efficiency_of_an_ideal_solar_cell_0.5_μm_thick_by_direct_absorption_percent": 0.9}, "structure": {"cell": {"a": 7.774, "b": 10.297, "c": 8.375, "beta": 104.73}, "sites": [["Cs", "4e", 0.1976, 0.1982, 0.0455], ["Ti", "4e", 0.2393, 0.6016, 0.2586], ["P", "4e", 0.1316, 0.5955, 0.8311], ["P", "4e", 0.4267, 0.6293, 0.6822], ["O", "4e", 0.0057, 0.0016, 0.7654], ["O", "4e", 0.0912, 0.7337, 0.7685], ["O", "4e", 0.1573, 0.5852, 0.0157], ["O", "4e", 0.3194, 0.5539, 0.797], ["O", "4e", 0.3215, 0.6036, 0.5054], ["O", "4e", 0.3896, 0.0699, 0.7747], ["O", "4e", 0.4357, 0.7276, 0.2277]], "relaxed_in": "r²SCAN+U (U = 1.4 eV on Ti)", "starting_structure": "a measured one from the Crystallography Open Database"}, "ground_state": {"method": "r²SCAN+U", "program": "dft", "energy_above_hull_meV_per_atom": 0, "magnetic_order": "ferromagnetic", "kind_of_order_is_decided_in_this_method": false}, "notes_on_the_results": {"notes": ["Every transition is moved up by 1.18 eV, which makes the least direct gap 3.09 eV, as in HSE06. That is also its band gap.", "The transition across r²SCAN+U's least direct gap, at the zone-boundary point k = (0.5, 0, 0), is forbidden or nearly so: its Kane energy 2|p|²/m is under 0.01 eV. No transition at that point up to 3.0 eV higher has a mean Kane energy of 1 eV.", "Some polarisation reaches 1 per μm at 3.29 eV, and each has done so by 5.32 eV. But they don't all reach it at once until 5.80 eV.", "Up to 10 eV, the mean ε₂, smoothed by 0.1 eV, has peaks of 1.3 at 6.9 eV and 1.7 at 8.9 eV.", "Sunlight (AM1.5G) offers 1.4 mA/cm² above the band gap of 3.09 eV, of which a film 500 nm thick on a mirror, with no reflection at its front, absorbs 0.4. With only the radiative loss of a perfect absorber with that gap, a film's efficiency would be 0.9%.", "The remaining notes are on the crystal's structure and ground state.", "The magnetic order is undecided, since the lowest states are too close to rank with confidence.", "The gap depends on the order: in r²SCAN+U and on the same k-points, another state, with opposed spins and no net moment, has a gap that is 0.09 eV wider."]}, "run_times": {"this_property": ["HSE06 single point with band energies (44 atoms, 12 k-points, bands at 6 k-points, spin-polarised): 76 s on 32 vCPUs (AMD EPYC).", "r²SCAN+U single point with independent-particle optics (44 atoms, 72 k-points, 304 bands, k·p interpolation between the k-points, spin-polarised): 3.8 min on 16 vCPUs (AMD EPYC).", "r²SCAN+U single point with independent-particle optics (44 atoms, 72 k-points, 1 k-point for the optics, 83 empty bands, spin-polarised): 2.9 min on 16 vCPUs (AMD EPYC).", "Together these used 2.5 vCPU-hours."]}}